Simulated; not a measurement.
{"formula": "Sc12ZnIn3", "space_group": "P4/mmm", "property": "magnetic ground state among collinear orders", "method": {"name": "r²SCAN", "program": "dft", "known_error": "On metals with no moment on V to Ni or in an f shell in our tests, it told rightly whether a magnet has a net moment or is an antiferromagnet in 4 of 7, gave moments to 7 of 18 that have no magnetic order, and made weak magnets' moments several times too large. Its competing phases and elements may have used any of our builds. Put on one zero, their energies agreed within 0.13 meV per atom in nine of ten, but about one magnetic run in fifty ended in another state."}, "notes": ["The moments are spins alone, and a site's is that within a sphere whose radius is about 0.4 of its atom's shortest bond.", "A label such as Sc1 counts that element's sites, in the structure's order.", "The polarisation is averaged over about 0.1 eV.", "r²SCAN can give a metal moments that are too large, or that the real one lacks, and can choose the wrong order."], "caution": "Some of these results are doubtful; see the notes after them.", "structure": {"cell": {"a": 4.5, "c": 17.917}, "sites": [["Sc", "1a", 0, 0, 0], ["Sc", "1b", 0, 0, 0.5], ["Sc", "2g", 0, 0, 0.2463], ["Sc", "4i", 0, 0.5, 0.1192], ["Sc", "4i", 0, 0.5, 0.3732], ["Zn", "1c", 0.5, 0.5, 0], ["In", "1d", 0.5, 0.5, 0.5], ["In", "2h", 0.5, 0.5, 0.2461]], "relaxed_in": "r²SCAN", "starting_structure": "a calculated one from the Alexandria database"}, "values": {"magnetic_order": "ferromagnetic", "kind_of_order_is_decided_in_this_method": true, "net_moment_μB_per_formula_unit": 6.72, "magnetisation_T": 0.22, "site_moments_μB": {"Sc1": 0.34, "Sc2": 0.47, "Sc3": 0.45, "Sc4": 0.36, "Sc5": 0.48, "Zn": -0.05, "In1": -0.07, "In2": -0.06}, "spin_polarisation_at_fermi_level_percent": 74, "list_of_orders": [{"order": "parallel spins", "energy_meV_per_magnetic_atom": 0}, {"order": "spins opposed in none of the Sc5–Sc5 pairs at 3.18 Å, none of the Sc2–Sc5 pairs at 3.20 Å, all of the Sc1–Sc3 pairs at 4.41 Å and none of the Sc2–Sc3 pairs at 4.55 Å (0.5 μB on only 2/3 of the Sc)", "energy_meV_per_magnetic_atom": 6.2}, {"order": "spins opposed in all of the Sc1–Sc4 pairs at 3.10 Å, none of the Sc5–Sc5 pairs at 3.18 Å, none of the Sc2–Sc5 pairs at 3.20 Å, all of the Sc1–Sc3 pairs at 4.41 Å and none of the Sc2–Sc3 pairs at 4.55 Å", "energy_meV_per_magnetic_atom": 6.7}]}, "ground_state": {"method": "r²SCAN", "program": "dft", "energy_above_hull_meV_per_atom": 44}, "notes_on_the_results": {"notes": ["By their coarse meshes of k-points, the list's energies can be several meV off.", "This is the lowest state found from 33 collinear starts. The list's distances and energies, per Sc, are from rougher runs with fewer k-points, on the structure relaxed from parallel spins. The list leaves out further states, from +11.7 up."]}}